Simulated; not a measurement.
{"formula": "Fe2Ga2S5", "space_group": "P-3m1", "property": "a calculation that gave no result", "of": {"calculation": "small strains"}, "method": {"name": "small strains, for the crystal as relaxed in r²SCAN+rVV10", "program": "The DFT code for the ground state"}, "notes": ["The remaining notes are on the crystal's structure and ground state.", "r²SCAN's large moments can open a gap in a chalcogenide or pnictide of Fe, Co or Ni that is really a metal, as FeSe is, though a real gap may also be over twice as wide.", "r²SCAN+rVV10 can choose the wrong magnetic order, or give one to a crystal that really has none."], "caution": "The crystal's structure or ground state is in some doubt; see the notes after the results.", "structure": {"cell": {"a": 3.625, "c": 14.944}, "sites": [["Fe", "2d", "1/3", "2/3", 0.0948], ["Ga", "2d", "1/3", "2/3", 0.6747], ["S", "1a", 0, 0, 0], ["S", "2d", "1/3", "2/3", 0.3935], ["S", "2d", "1/3", "2/3", 0.822]], "relaxed_in": "r²SCAN+rVV10", "starting_structure": "a calculated one from the Materials Project"}, "ground_state": {"method": "r²SCAN+rVV10", "program": "dft", "energy_above_hull_meV_per_atom": 51, "magnetic_order": "antiferromagnetic", "kind_of_order_is_decided_in_this_method": false}, "notes_on_the_results": {"notes": ["A strained cell's electrons did not reach self-consistency.", "The remaining notes are on the crystal's structure and ground state.", "Another structure of this formula, one from the Materials Project in space group P6_3/mmc, lies 10 meV per atom below the crystal.", "The magnetic order is in doubt, since the runs that ranked the orders may have filled the orbitals differently.", "In its magnetic order, a distortion strains the crystal by up to 0.7% and shifts atoms by up to 0.04 Å, which is averaged out in the structure that is given."]}, "run_times": {"this_calculation": ["r²SCAN+rVV10 relaxation in a fixed cell for the elastic constants, 4 runs (18 atoms, 1,008 k-points, spin-polarised): from 13 min (6 steps) to 17 min (7 steps) on 16 vCPUs (AMD EPYC), summing to 59 min.", "r²SCAN+rVV10 relaxation in a fixed cell for the elastic constants, 3 runs (18 atoms, 1,008 k-points, spin-polarised): from 18 min (6 steps) to 49 min (19 steps) on 32 vCPUs (AMD EPYC), summing to 89 min.", "r²SCAN+rVV10 relaxation in a fixed cell for the elastic constants, with its SCF unconverged, 4 runs (18 atoms, 1,008 k-points, spin-polarised, 4 steps): 17 to 29 min each on 32 vCPUs (AMD EPYC), summing to 91 min.", "Together these used 112 vCPU-hours."]}}